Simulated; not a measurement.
{"formula": "RbSn2(AsO4)3", "space_group": "R-3c", "property": "effective masses", "method": {"name": "r²SCAN without spin–orbit coupling or phonons, as the bare bands' conductivity masses, averaged over each edge's carriers at 300 K", "program": "The DFT code and BoltzTraP2 26.3.1", "known_error": "We have no test on bands as narrow as its holes', whose masses depend strongly on the functional, and whose real carriers often hop as small polarons, while in our tests the electrons' masses of 12 semiconductors were 8% off HSE06's."}, "notes": ["A carrier's mass is the harmonic mean over directions.", "The distance to the next band is the least at one k-point, among the states within 0.1 eV of the edge.", "A density-of-states mass gives the effective density of states at 300 K, and can lie under the conductivity mass where a band isn't parabolic.", "The remaining notes are on the crystal's structure and ground state.", "The gap in r²SCAN is typically 20 to 30% too narrow, by our tests."], "caution": "The crystal's structure or ground state is in some doubt; see the notes after the results.", "values": {"electron_mass_mₑ": 0.35, "electron_density_of_states_mass_mₑ": 0.35, "effective_density_of_conduction_states_at_300_K_per_cm3": 5.1e+18, "conduction_bottom_at": "Γ", "distance_to_the_next_conduction_band_eV": 1.9, "hole_mass_mₑ": 5.2, "hole_masses_by_direction_mₑ": {"in the ab plane": 4.2, "along c": 10}, "hole_density_of_states_mass_mₑ": 4.7, "effective_density_of_valence_states_at_300_K_per_cm3": 2.5e+20, "valence_top_at": "Γ", "distance_to_the_next_valence_band_eV": 0.0}, "structure": {"cell": {"a": 8.787, "c": 24.876}, "sites": [["Rb", "6b", 0, 0, 0], ["Sn", "12c", 0, 0, 0.1512], ["As", "18e", 0.2797, 0, 0.25], ["O", "36f", 0.0344, 0.1929, 0.9012], ["O", "36f", 0.0754, 0.2183, 0.1968]], "relaxed_in": "r²SCAN", "starting_structure": "a calculated one from the Materials Cloud three-dimensional crystals database, as copied in the data set Massive Atomic Diversity"}, "ground_state": {"method": "r²SCAN", "program": "dft", "energy_above_hull_meV_per_atom": 11, "magnetic_order": "none"}, "notes_on_the_results": {"notes": ["The remaining notes are on the crystal's structure and ground state.", "The crystal lies 11 meV per atom above another structure of this formula, one built by analogy with a form of RbSn₂P₃O₁₂, in space group R-3."]}, "run_times": {"this_property": ["r²SCAN single point with band energies, 6 runs (36 atoms, 25 k-points): from 11 s (bands at 17 k-points) to 93 s (bands at 320 k-points) on 16 vCPUs, summing to 4.4 min.", "BoltzTraP2, band interpolation and Boltzmann transport (36 atoms, 11 bands, 239 irreducible k-points): 6 s on 4 vCPUs (AMD EPYC).", "Together these used 71 vCPU-minutes."]}}